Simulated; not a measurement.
{"formula": "K2Mn3(AsO4)3", "space_group": "C2/c", "property": "magnetic ground state among collinear orders", "method": {"name": "r²SCAN+U (U = 1.7 eV on Mn)", "program": "dft", "known_error": "On oxides and halides with a U in our tests, it told rightly whether a magnet has a net moment or is an antiferromagnet in 158 of 184, missed measured ordered moments by 0.3 μB on average, and gave an order to 10 of 11 that really have none. Its competing phases and elements may have used any of our builds. Put on one zero, their energies agreed within 0.13 meV per atom in nine of ten, but about one magnetic run in fifty ended in another state."}, "notes": ["The moments are spins alone, and a site's is that within a sphere whose radius is about 0.4 of its atom's shortest bond.", "A label such as Mn1 counts that element's sites, in the structure's order.", "The polarisation is averaged over about 0.1 eV."], "caution": "Some of these results are doubtful; see the notes after them.", "values": {"magnetic_order": "ferrimagnetic", "kind_of_order_is_decided_in_this_method": false, "net_moment_μB_per_formula_unit": 9.0, "magnetisation_T": 0.4, "site_moments_μB": {"Mn1": [4.24, -4.24], "Mn2": 3.81, "O2": -0.04, "O4": [0.05, 0.02]}, "spin_polarisation_at_fermi_level_percent": 100, "whole_band_gap_of_the_insulating_spin_eV": 3.05, "list_of_orders": [{"order": "the ground state's order (spins opposed in none of the Mn2–Mn2 pairs at 3.24 Å and half of the Mn1–Mn2 pairs at 3.44 Å)", "energy_meV_per_magnetic_atom": -1.0}, {"order": "spins opposed in none of the Mn2–Mn2 pairs at 3.24 Å and all of the Mn1–Mn2 pairs at 3.44 Å", "energy_meV_per_magnetic_atom": -0.3}, {"order": "parallel spins", "energy_meV_per_magnetic_atom": 0}, {"order": "spins opposed in all of the Mn2–Mn2 pairs at 3.24 Å and all of the Mn1–Mn2 pairs at 3.44 Å", "energy_meV_per_magnetic_atom": 1.2}]}, "structure": {"cell": {"a": 12.438, "b": 13.024, "c": 7.01, "beta": 113.72}, "sites": [["K", "4a", 0, 0, 0], ["K", "4e", 0, 0.4904, 0.25], ["Mn", "4e", 0, 0.7589, 0.25], ["Mn", "8f", 0.2231, 0.3397, 0.6344], ["As", "4e", 0, 0.2231, 0.25], ["As", "8f", 0.2392, 0.3858, 0.1223], ["O", "8f", 0.0419, 0.2963, 0.4707], ["O", "8f", 0.107, 0.1376, 0.2723], ["O", "8f", 0.1187, 0.1139, 0.834], ["O", "8f", 0.1567, 0.336, 0.8831], ["O", "8f", 0.1862, 0.495, 0.6291], ["O", "8f", 0.2217, 0.3142, 0.3129]], "relaxed_in": "r²SCAN+U (U = 1.7 eV on Mn)", "starting_structure": "a calculated one from the Materials Project"}, "ground_state": {"method": "r²SCAN+U", "program": "dft", "energy_above_hull_meV_per_atom": 0}, "notes_on_the_results": {"notes": ["By their coarse meshes of k-points, the list's energies can be several meV off.", "The magnetic order is undecided, since the lowest states are too close to rank with confidence. One of them has a net moment of 4.0 μB per formula unit, and the values are for another. Spins are parallel out to 3.24 Å, and opposed in half of the Mn1–Mn2 pairs at 3.44 Å and in half at 4.43 Å.", "This is the lowest state found from 19 collinear starts. The list's distances and energies, per Mn, are from rougher runs with fewer k-points, on the structure relaxed from parallel spins. With the full k-points, and relaxed only where that promised a gain, this state lies 0.9 meV per Mn below parallel spins. Relaxing this order promised next to no gain, so its structure is the one to which the parallel start relaxed. The list leaves out further states, from +0.1 up.", "The electrons with a U may settle in several states, and this is the lowest that a search found in this cell.", "It is a half-metal, with its gap in the minority spin.", "The crystal comes out as a metal with its U, which suits insulators: a U favours moments, and an order of charges or orbitals that would open a gap can be missed."]}}